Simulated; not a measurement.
{"formula": "Nb4CoNi", "space_group": "P4/mcc", "property": "Bader charges", "method": {"name": "r²SCAN, with Bader's analysis of the density", "program": "our DFT code", "known_error": "In our tests on over 100 crystals, our DFT code's and VASP's mean charges of an element differed by 0.01 e in the median, and by about 0.3 e at most, in perchlorates, where our DFT code's match a calculation with all the electrons."}, "notes": ["A Bader charge is not an oxidation state: in a salt it's usually smaller, and in an alloy it also counts how the atoms share the space.", "Our own script averages the atoms' charges, and gives any maximum of the density on a bond between two like atoms of a non-metal or metalloid to those atoms.", "Electrons between the atoms, as in an electride, count as an atom's unless the density has a maximum there."], "values": {"mean_charges_e": {"Nb": 0.59, "Co": -1.2, "Ni": -1.16}, "mean_basin_volumes_Å3": {"Nb": 16.1, "Co": 14.2, "Ni": 14.6}}, "structure": {"cell": {"a": 6.145, "c": 4.926}, "sites": [["Nb", "8m", 0.1564, 0.3379, 0], ["Co", "2a", 0, 0, 0.25], ["Ni", "2c", 0.5, 0.5, 0.25]], "relaxed_in": "r²SCAN", "starting_structure": "a calculated one from the Alexandria database"}, "ground_state": {"method": "r²SCAN", "program": "our DFT code", "energy_above_hull_meV_per_atom": 0, "magnetic_order": "none"}, "run_times": {"this_property": ["Our DFT code, r²SCAN single point with Bader charges (12 atoms, 448 k-points): 59 s on 4 vCPUs (Intel Xeon)."]}}